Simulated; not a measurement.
{"formula": "PdAu2Sn6", "space_group": "C2/m", "property": "relaxed structure and formation energy", "method": {"name": "r²SCAN", "program": "dft", "known_error": "On alloys and other crystals with few anions or none in our tests, it missed measured formation enthalpies by 0.05 eV per atom and volumes by 1.5% on average. Its competing phases and elements may have used any of our builds. Put on one zero, their energies agreed within 0.13 meV per atom in nine of ten, but about one magnetic run in fifty ended in another state."}, "notes": ["The values with spin–orbit coupling rest on a further run, with no atom moved. All the others leave it out.", "The hull is built from a list of measured and predicted phases of these elements, in the same method. Most of those were relaxed by a learned potential and then loosely by DFT, which in a few left the potential's cell as it was.", "In our tests the cohesive energies of 22 transition metals missed by 0.4 eV per atom on average, and a compound carries its elements' errors in proportion.", "The states at the Fermi level are averaged over about 0.1 eV.", "A label such as Sn1 counts that element's sites, in the structure's order.", "The formation energy is relative to fcc Pd (ferromagnetic in r²SCAN, unlike the real metal; the moments lower that metal by about 10 meV per Pd atom), fcc Au and grey Sn.", "Our list of phases has no other structure of this formula, so none was compared.", "r²SCAN puts grey tin, the reference for Sn, about 0.1 eV per atom too far below white tin, the metal (against the real difference in Mehl et al., arXiv:2010.07168). So a metal's formation energy can be about 0.1 eV too high for each Sn atom, as our fit to measured intermetallics also finds, with a wide scatter. That changes its energy above the hull only where elemental Sn is a competing phase."], "values": {"formation_energy_eV_per_atom": -0.076, "energy_above_hull_meV_per_atom": 104, "cohesive_energy_eV_per_atom": 3.47, "band_gap_eV": 0.0, "states_at_fermi_level_per_eV_per_atom": 0.34, "unenhanced_sommerfeld_coefficient_mJ_per_K2_per_mol_of_atoms": 0.8, "density_g_per_cm3": 8.58, "volume_Å3_per_atom": 26.08, "magnetic_order": "none", "formation_energy_with_spin_orbit_eV_per_atom": -0.078, "band_gap_with_spin_orbit_eV": 0.0, "states_at_fermi_level_with_spin_orbit_per_eV_per_atom": 0.35, "dimensions_of_bonding": 3, "is_polar": false, "nearest_neighbours_Å": {"Pd–Sn": 2.72, "Au–Sn": 2.75}, "neighbours": {"Pd": "8 Sn (2 at 2.72, 2 at 2.76 and 4 at 2.90 Å) [cube]", "Au": "6 Sn at 2.75 to 2.93 Å and 1 Au at 3.29 Å", "Sn1": "1 Pd at 2.72 Å, 2 Au at 2.75 and 2.76 Å and 4 Sn (2 at 3.06, 1 at 3.17 and 1 at 3.33 Å)", "Sn2": "3 Au (2 at 2.75 and 1 at 2.87 Å), 1 Pd at 2.76 Å and 5 Sn (1 at 3.33, 2 at 3.40 and 2 at 3.52 Å)", "Sn3": "2 Pd at 2.90 Å, 1 Au at 2.93 Å and 6 Sn at 3.06 to 3.52 Å"}, "lowest_mixture_of_other_formulas": [{"formula": "PdAu2Sn4", "space_group": "C2/m", "share_of_atoms": 0.778, "formation_energy_eV_per_atom": -0.231, "structure_is_from": "Alexandria"}, {"formula": "Sn", "share_of_atoms": 0.222}], "energy_above_that_mixture_meV_per_atom": 104}, "structure": {"cell": {"a": 13.288, "b": 4.896, "c": 9.402, "beta": 129.89}, "sites": [["Pd", "2a", 0, 0, 0], ["Au", "4i", 0.1521, 0, 0.5794], ["Sn", "4i", 0.0718, 0, 0.7864], ["Sn", "4i", 0.2327, 0, 0.3604], ["Sn", "4i", 0.3736, 0, 0.9785]], "relaxed_in": "r²SCAN", "before_relaxation": {"source": "a calculated one from the Alexandria database", "space_group": "C2/m", "cell": {"a": 13.506, "b": 4.866, "c": 9.563, "beta": 129.61}, "sites": [["Pd", "2a", 0, 0, 0], ["Au", "4i", 0.1459, 0, 0.5716], ["Sn", "4i", 0.0752, 0, 0.7904], ["Sn", "4i", 0.2291, 0, 0.3566], ["Sn", "4i", 0.3701, 0, 0.9711]]}}, "notes_on_the_results": {"notes": ["DFT reaches this structure both by itself and after a learned potential has taken the relaxation's first steps. No distortion of lower symmetry was looked for, except any that an order of spins or orbitals brings, so the crystal may be unstable against one.", "No lower state came from starting with parallel spins."]}, "run_times": {"relaxation_and_ground_state": ["The learned potential PET-MAD, first guess at the structure, which DFT may not use (9 atoms): 14 s on 4 vCPUs (AMD EPYC).", "r²SCAN single point, 3 runs (9 atoms): from 16 s (45 k-points, spin-polarised) to 20 s (144 k-points, light settings) on 4 vCPUs (Intel Xeon), summing to 52 s.", "r²SCAN single point, 3 runs (9 atoms): from 4 s (144 k-points, spin-polarised, light settings) to 14 s (400 k-points) on 16 vCPUs (AMD EPYC), summing to 24 s.", "r²SCAN relaxation, 5 runs (9 atoms): from 8 s (160 k-points, 5 steps) to 21 s (192 k-points, 13 steps) on 16 vCPUs, summing to 63 s.", "r²SCAN single point with band energies (9 atoms, 225 k-points, bands at 290 k-points): 9 s on 16 vCPUs (AMD EPYC).", "r²SCAN single point with density of states (9 atoms, 81 k-points, 648-point k-mesh for the density of states): 15 s on 16 vCPUs (Intel Xeon).", "r²SCAN+SOC single point with density of states (9 atoms, 81 k-points, 648-point k-mesh for the density of states): 58 s on 16 vCPUs (Intel Xeon).", "Together these used 49 vCPU-minutes."]}}